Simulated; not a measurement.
{"formula": "Nd3Te4", "space_group": "I-43d", "property": "relaxed structure and ground state", "method": {"name": "r²SCAN+D4", "program": "our DFT code", "in_general": "The crystal is relaxed with density functional theory in our DFT code, a plane-wave PAW code, using r²SCAN+D4, with spin. That is r²SCAN, a meta-GGA functional, with the D4 correction for dispersion forces. DFT starts from a learned potential's guess (PET-MAD or PET-OMat) where that lies near the starting structure, and from the starting structure too where the guess goes far. A few collinear magnetic orders are tried wherever a moment survives, and the relaxation keeps the starting symmetry unless such an order lowers it. All this is at 0 K, for perfectly ordered crystals, without zero-point energy, spin–orbit coupling or a Hubbard U. D4 adds an attraction between pairs of atoms, whose strength goes by their elements, their numbers of neighbours and their estimated charges, and a term for triples. For many elements the pairs' strength can change abruptly with the number of neighbours, which put steps of up to 40 meV per atom in the energies of their measured crystals as we scaled the cells. Such steps turned up with Be, Na, Mg, K, Ca, Cr, Mn, Fe, Co, Ni, Rb, Sr, Tc, Ru, Pd, In, Sn, Cs, Ba, Eu, Re, Os, Tl and Pb, though seldom with some of them. Smaller ones, of up to about 7 meV per atom, also turned up with some of the other elements, most often Mo and W.", "caveats": ["Holding 4f in the core leaves false steps in formation energy. Beyond La's own error against measurement, our sesquioxides in plain r²SCAN are bound too weakly by 0.4 eV for each Pr, 0.25 for Nd and 0.1 for Sm, and too strongly by up to 0.1 for Tb to Er and 0.2 for Tm.", "The steps are smaller in alloys. The energy above competing phases mostly cancels these steps. A frozen 4f shell overstates the lanthanides' contraction. In our r²SCAN tests against measured cells, insulators' volumes were typically 2% too large with Pr or Nd and 1 to 2% too small with Dy to Tm, against 0.5% too large with Y, La or Lu.", "Our PAW files hold the 4f electrons of Nd in the core, as those of a trivalent ion, so its 4f moments and levels are left out unless a method treats that shell by name."]}, "notes": ["Nd is calculated as trivalent, with its 4f electrons held in the core, so their moment and levels are left out. Its PAW file is pslibrary's, regenerated by Quantum ESPRESSO 7.5's atomic code with an added f projector that was set by agreement with VASP.", "Holding 4f in the core leaves false steps in formation energy. Beyond La's own error against measurement, our sesquioxides in plain r²SCAN are bound too weakly by 0.4 eV for each Pr, 0.25 for Nd and 0.1 for Sm, and too strongly by up to 0.1 for Tb to Er and 0.2 for Tm. Gd's and Lu's, with 4f in the valence, are 0.15 and 0.2 too weak on that scale. The steps are smaller in alloys. The energy above competing phases mostly cancels these steps. A frozen 4f shell overstates the lanthanides' contraction. In our r²SCAN tests against measured cells, insulators' volumes were typically 2% too large with Pr or Nd and 1 to 2% too small with Dy to Tm, against 0.5% too large with Y, La or Lu."], "values": {"volume_Å3_per_atom": 30.82, "density_g_per_cm3": 7.26, "formation_energy_eV_per_atom": -1.696, "band_gap_eV": 0.0, "magnetic_order_without_4f_moments": "none"}, "structure": {"cell": {"a": 9.52}, "sites": [["Nd", "12a", 0.375, 0, 0.25], ["Te", "16c", 0.0741, 0.0741, 0.0741]], "relaxed_in": "r²SCAN+D4", "starting_structure": "a measured one from the Crystallography Open Database", "before_relaxation": {"space_group": "I-43d", "cell": {"a": 9.43}, "sites": [["Nd", "12a", 0.375, 0, 0.25], ["Te", "16c", 0.083, 0.083, 0.083]]}}, "measured": ["Measured at an unlisted temperature: a = 9.430 Å (Inorganic Materials (USSR) 2, 1506, 1966; COD 1539507). The relaxed volume is 2.9% larger. In the measured cell, the relaxed fractional coordinates put every atom within 0.15 Å of its measured place."], "notes_on_the_results": {"notes": ["Relaxed Nd₃Te₄: space group I-43d, 14 atoms in the primitive cell, 30.82 Å³ per atom, 7.26 g/cm³", "Neighbours: Nd has 8 Te (4 at 3.20 and 4 at 3.39 Å). Te has 6 Nd (3 at 3.20 and 3 at 3.39 Å).", "Formation energy: −1.696 eV per atom, from double hcp Nd (space group P6_3/mmc) and trigonal Te (space group P3_121).", "Magnetism: no moments. No lower state came from starting with parallel or opposed spins. Nd's 4f moment is left out, since its 4f electrons are held in the core.", "Band gap (r²SCAN+D4): none, so it is a metal. The density of states at the Fermi level, averaged over about 0.1 eV, is 0.68 per eV per atom."]}, "run_times": {"this_calculation": ["Our DFT code, r²SCAN+D4 single point, 8 runs (14 atoms): from 17 s (3×3×3 k-mesh, spin-polarised) to 31 s (5×5×5 k-mesh, spin-polarised, light settings) on 4 vCPUs, summing to 2.9 min.", "Our DFT code, r²SCAN+D4 single point, 4 runs (spin-polarised, light settings): from 14 s (14 atoms, 5×5×5 k-mesh) to 55 s (28 atoms, 64 k-points) on 16 vCPUs, summing to 2.0 min.", "Our DFT code, r²SCAN+D4 relaxation (14 atoms, 5×5×5 k-mesh, 4 steps): 14 s on 16 vCPUs (Intel Xeon).", "Our DFT code, r²SCAN+D4 single point with band energies (14 atoms, 5×5×5 k-mesh, bands at 29 k-points): 10 s on 16 vCPUs (AMD EPYC).", "Together these used 50 vCPU-minutes."]}}